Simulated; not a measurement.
{"material": "amorphous In₄₂Sn₂₇Ge₁₈Zr₁₃ oxide", "nominal_atomic_percent": {"Ge": 6.45, "In": 15.05, "O": 64.16, "Sn": 9.68, "Zr": 4.66}, "how_its_cells_were_made": "The learned potential PET-MAD-S 1.6 cooled 6 melts of about 101 atoms (starting temperature 3500 to 4000 K) at 77 to 87 K/ps, with its pressure corrected to DFT's, to 45% of their starting temperature, and then to 300 K in a few ps. VASP, in r²SCAN+rVV10 without spin, then relaxed each glass's atoms and volume at 0 K. Springs kept the hot anions from pairing. So fast a quench leaves more disorder than a real glass has, and the composition may really crystallise or unmix.", "cell": "Number 2 of 6. One cell's values scatter about the glass's.", "atoms_in_the_cell": {"Ge": 7, "In": 14, "O": 63, "Sn": 10, "Zr": 4}, "structure": {"method": "A learned potential's quench, last relaxed in r²SCAN+rVV10 by our DFT code.", "cubic_cell_side_angstrom": 10.844, "positions_angstrom": {"Ge": [[5.61, 2.27, 6.46], [1.24, 7.69, 5.3], [3.76, 7.82, 9.12], [3.27, 0.53, 2.71], [6.5, 0.77, 1.53], [10.34, 6.71, 7.42], [2.78, 5.09, 8.34]], "In": [[3.82, 5.41, 5.16], [5.44, 3.37, 3.04], [9.51, 5.92, 4.08], [4.29, 10.75, 10.45], [1.17, 3.11, 3.59], [8.12, 4.09, 7.0], [4.39, 8.46, 3.96], [2.58, 3.01, 0.19], [2.06, 2.47, 6.46], [9.83, 9.18, 3.35], [7.07, 10.6, 4.69], [8.11, 4.72, 0.89], [8.86, 2.67, 3.61], [9.58, 8.92, 10.45]], "O": [[0.16, 7.63, 0.68], [3.61, 4.25, 9.64], [5.36, 6.95, 5.1], [2.77, 7.26, 4.62], [5.48, 3.36, 5.12], [7.6, 0.55, 8.54], [0.9, 9.23, 6.01], [9.45, 2.53, 8.09], [6.16, 9.52, 3.25], [6.32, 3.07, 7.9], [0.18, 7.5, 3.85], [9.37, 0.31, 0.04], [10.56, 2.0, 2.4], [8.68, 9.13, 1.57], [10.63, 7.95, 8.64], [1.01, 6.42, 6.54], [4.87, 3.98, 0.95], [0.35, 1.78, 5.55], [9.35, 7.19, 6.09], [7.45, 6.74, 0.59], [7.55, 1.03, 2.89], [5.19, 7.43, 2.18], [4.77, 6.62, 10.34], [7.8, 8.47, 9.36], [4.93, 10.55, 8.49], [1.83, 4.12, 1.82], [3.25, 9.63, 2.48], [2.65, 1.58, 3.88], [7.17, 6.06, 7.66], [4.15, 1.87, 10.13], [0.49, 10.04, 2.09], [2.3, 3.99, 5.1], [4.03, 5.21, 7.18], [9.17, 10.56, 4.75], [4.92, 1.32, 2.32], [9.78, 5.45, 1.96], [2.87, 8.91, 7.9], [3.97, 1.84, 6.94], [6.08, 10.21, 0.58], [7.86, 5.14, 5.22], [4.25, 5.04, 3.17], [6.17, 0.63, 6.28], [1.94, 0.51, 7.61], [4.06, 10.14, 5.12], [10.03, 10.59, 7.92], [7.15, 9.04, 6.25], [9.75, 5.18, 8.1], [0.83, 9.89, 10.26], [9.26, 3.36, 10.6], [8.27, 2.29, 5.65], [5.39, 7.99, 8.4], [0.94, 4.96, 10.25], [3.4, 8.91, 10.53], [2.45, 6.82, 1.41], [6.83, 1.99, 0.18], [8.1, 7.53, 3.73], [6.92, 4.68, 9.95], [7.42, 3.81, 2.59], [2.45, 0.9, 1.11], [0.83, 2.13, 10.23], [1.51, 3.88, 7.94], [10.28, 4.05, 4.29], [2.43, 6.67, 9.01]], "Sn": [[4.25, 5.89, 1.35], [3.66, 10.61, 6.94], [5.45, 3.35, 9.86], [10.73, 3.7, 9.19], [8.49, 1.68, 9.79], [6.66, 6.7, 9.49], [7.05, 8.12, 2.06], [0.72, 5.74, 1.17], [0.91, 9.64, 8.08], [0.28, 0.83, 0.87]], "Zr": [[1.78, 8.82, 1.01], [7.18, 6.99, 5.82], [6.75, 9.73, 8.06], [9.69, 0.94, 6.37]]}}, "density": {"method": "The volume that VASP's r²SCAN+rVV10 gave after the learned potential's quench.", "known_error": "It was 4% from the measured density (root mean square) in 45 oxide glasses and dense films.", "g_per_cm3": 6.09}, "thermal_conductivity": {"method": "Calculated by the harmonic theory of Allen and Feldman, in r²SCAN+rVV10 without spin, by our plane-wave PAW DFT code. That relaxed the cell's atoms again at its volume, to 0.003 eV/Å, and found its force constants by perturbation theory, at 500 eV and Γ. They were interpolated to 4×4×4 wavevectors, with the long-ranged forces of the Born charges. A mode's diffusivity sums its couplings to the others by the heat flux, and we gave that sum's delta function a Gaussian's standard deviation of 1 meV, which is four spacings of the lower half of the modes. The modes have Bose–Einstein statistics, and the structure is frozen at every temperature. Anharmonicity, the long free paths of sound waves, any electrons' heat and a film's interfaces are left out.", "known_error": "It usually reads low, and it failed its check on films. For about 55 bulk oxide glasses at room temperature, it gave a median 0.8 of the measured value, and 0.65 to 1.1 for eight in ten. About a quarter of those were measured as diffusivities, which we multiplied by our own heat capacities. For 19 oxide and nitride films the median was 0.8 too, but that range was 0.5 to 1.6, and it predicted the changes between one laboratory's films no better than assuming none. In–Zn and In–Ga–Zn oxides read 0.45 to 0.75, and no oxide of Hf or Zr could be checked. Other temperatures are nearly unchecked, and the cold values can be much lower still, as Si₃N₄'s was at 100 K.", "at_300_k_w_per_m_k": 0.784, "along_x_y_and_z_at_300_k_w_per_m_k": [0.846, 0.779, 0.728], "by_temperature_w_per_m_k": {"100 K": 0.449, "150 K": 0.585, "200 K": 0.676, "250 K": 0.74, "300 K": 0.784, "400 K": 0.839, "500 K": 0.87, "600 K": 0.888}}, "dielectric_response": {"method": "Perturbation theory in r²SCAN+rVV10 by our DFT code, on a shifted 2×2×2 mesh, with the ions' part from the harmonic modes at Γ. One soft mode can dominate that part in a cell.", "known_error": "These weren't themselves checked against measurements. In 356 oxide cells both constants were a median 2% above those of a method in VASP, whose static constant erred by about 25% against measured oxides. That one was 1.6 to 1.8 times too high for five of nine films with much La or Zr, and only 0.4 to 0.6 of the four highest measured constants, those of Nb₂O₅, SrTa₂O₆, LaLuO₃ and a bismuth borate.", "electronic_dielectric_constant": 4.11, "static_dielectric_constant": 16.2, "mean_born_charges_e": {"Ge": 3.53, "In": 3.38, "O": -2.1, "Sn": 4.06, "Zr": 4.9}}, "run_times": ["r²SCAN+rVV10 relaxation, perturbation theory with a field and Allen–Feldman sums in our DFT code (98 atoms): 659 s on 16 vCPUs (AMD EPYC)."]}